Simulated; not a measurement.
{"material": "amorphous SiO₂/largely crystalline HfO₂ with an oxide layer of 75% Dy and 25% Y", "family": "dipole layers between amorphous silica and largely crystalline hafnia", "design": {"dopant": "Y", "codopant": "Dy", "share": 75}, "added_cations_1e14_per_cm2": {"Dy": 5.44, "Y": 1.81}, "method": "Learned potentials made this structure. NEP89 quenched the two films, and PET-MAD relaxed them, and then, with every mass set to 25 u, melted the middle of the stack at 5000 K, held it at 3200 K for 4.5 ps, cooled it to 1400 K in 9 ps and then to 100 K, and relaxed it. r²SCAN in our DFT code at 500 eV (PAW, Γ point, dipole correction) then relaxed it for up to 12 steps, towards 0.12 eV/Å. Atoms tagged 0 stayed where the potentials put them, and those tagged 2 moved as one body. The undoped stacks' and crystalline oxides' values were calculated beforehand in our DFT code, with the same PAW files. A threshold shift is the vacuum step of a blank, which is the same stack with a layer of HfO₂, less this stack's. The learned potential is poor for open 4f shells, so it melted Y in place of Dy, and only the DFT relaxation tells the two apart. There Dy is trivalent, with its 4f electrons held in the core, so their levels are left out of the gap.", "check_against_measurements": "This method missed its check: for six elements, differences between mean shifts were 0.32 V off, where 0.25 was allowed and predicting no change gives 0.44. That supports a large change's direction, and not its size. The other quantities are unchecked. Measured with Dy alone, in other stacks: about −0.25 V from a 1 nm cap, of which an unknown share reached the interface (Van Elshocht et al., Journal of Vacuum Science and Technology B 27, 209, 2009). Measured with Y alone, in other stacks: −0.14 V for 0.1 nm of its oxide, and −0.22 V for 0.7 nm (Zheng et al., IEEE Transactions on Electron Devices, 2022).", "limits": "There is no silicon channel, gate metal or fixed charge, and the layer was put at the interface by hand. The potentials have no explicit long-range electrostatics. PET-MAD's energies favour large dipoles more than r²SCAN's do, so it probably exaggerates differences between layers. The slab's free faces can set its gap. The melt's height is fixed by an assumed volume for each oxide, which the added thickness mostly repeats.", "note": "This is one small glass. Its step scatters from glass to glass by 0.6 to 1.2 V, depending on the layer, so only the mean of many is a prediction. A state's shares are as our DFT code divides it among the atoms, and another division would give other shares.", "caution": "Some of these results are doubtful; see the notes after them.", "zero_of_the_shifts": "The blank only adds HfO₂ to HfO₂, which should shift nothing, yet its vacuum step lies 0.26 ± 0.05 V from that of the stack with no layer, for an unknown cause. So the zero of these shifts is unsure by about that much, and those from the blank were mostly more negative than the measured ones.", "threshold_shift_of_all_cells_V": {"mean": -0.321, "standard_error": 0.068, "cells": 128, "mean_from_the_stack_with_no_layer": -0.056}, "r2SCAN": {"vacuum_step_hafnia_less_silica_eV": -1.749, "slab_gap_eV": 4.101, "highest_filled_state_shares": {"O": 0.94, "Si": 0.02, "Hf": 0.02, "Y": 0.0, "Dy": 0.01}, "lowest_empty_state_shares": {"O": 0.39, "Si": 0.0, "Hf": 0.61, "Y": 0.0, "Dy": 0.0}, "threshold_shift_V": 0.326, "largest_force_left_eV_per_angstrom": 0.105, "dopants": {"Dy": {"effective_coordination_number": 5.07, "oxygen_bond_angstrom": 2.26, "share_of_its_oxygens_on_Si": 0.41, "share_of_its_oxygens_on_Hf": 0.55}, "Y": {"effective_coordination_number": 4.63, "oxygen_bond_angstrom": 2.258, "share_of_its_oxygens_on_Si": 0.5, "share_of_its_oxygens_on_Hf": 0.5}}, "Si_O_Si_bridges": 43, "oxygens_on_one_Si": 11, "O_O_bonds": 0}, "structure_from_the_learned_potentials": {"cell_angstrom": [10.5, 10.5, 29.0], "elements": "O O Si O O O O O O Si Si O Si Si Si O O O Si O O O Si O O O Si Si O O Si O O O Si O Si O O Si O O O O O Si O Si O Si Si O O Si Si Si O O O O O Si O O O O Si Si O O O O Hf Hf O Hf O O Hf O Hf O O Hf Hf O Hf O Hf O O O O O O Hf O O O O O Hf O Hf O O Hf Hf O O Hf O O O O O O O O O Hf O O O O Hf O O Hf Hf Hf O O Hf O Hf Hf O O O O O Hf O O Y Dy Dy O Dy Y O O Dy Dy O Dy O O O O O O O", "tags": "10000100011111010100010000011110100100011101110110011100100100010010101011121212111122212122221111112211112121212221212212112212111122222222112211111111111111111111", "positions_angstrom": [[5.233, 4.478, 10.158], [2.27, 1.735, 8.407], [4.449, 5.534, 6.209], [8.019, 7.15, 5.216], [8.524, 3.012, 6.441], [0.69, 4.483, 10.426], [5.318, 6.712, 5.468], [0.569, 9.319, 8.656], [6.514, 10.289, 7.707], [2.896, 0.761, 9.582], [0.585, 7.434, 12.16], [5.866, 8.615, 9.802], [7.804, 2.567, 11.893], [2.489, 9.915, 12.225], [6.81, 8.898, 8.524], [7.9, 1.365, 12.95], [5.598, 1.404, 5.844], [8.337, 9.033, 9.156], [6.651, 0.181, 6.108], [6.735, 7.722, 7.414], [9.37, 0.597, 7.86], [3.768, 8.956, 11.785], [8.494, 4.187, 7.554], [1.124, 5.967, 8.332], [9.398, 8.479, 6.907], [2.342, 7.92, 7.185], [1.857, 1.486, 6.819], [9.62, 4.122, 10.158], [4.242, 1.45, 10.146], [1.391, 6.18, 12.79], [5.932, 4.482, 13.519], [7.057, 4.287, 8.254], [0.686, 6.38, 15.272], [2.818, 5.676, 6.115], [5.484, 4.293, 8.598], [1.907, 4.195, 14.588], [4.62, 2.615, 6.341], [8.17, 0.663, 5.672], [8.886, 5.684, 7.137], [5.364, 8.667, 11.4], [1.257, 8.87, 12.603], [5.285, 6.831, 11.348], [1.88, 10.378, 6.587], [5.878, 10.344, 11.558], [9.209, 2.914, 11.182], [1.427, 5.832, 9.935], [4.791, 5.529, 7.804], [1.897, 5.843, 14.303], [6.708, 2.18, 10.736], [1.972, 9.331, 7.82], [1.638, 6.504, 6.865], [8.685, 5.391, 10.516], [2.715, 0.321, 13.547], [4.416, 5.48, 11.135], [9.27, 1.555, 6.537], [6.573, 7.714, 5.794], [0.744, 7.173, 10.572], [0.367, 1.914, 6.26], [4.869, 4.063, 5.609], [5.06, 1.778, 12.784], [4.868, 2.918, 7.943], [9.285, 6.987, 6.255], [3.149, 9.836, 8.812], [5.509, 3.671, 14.832], [9.59, 3.572, 8.582], [6.321, 9.27, 5.322], [5.404, 1.368, 11.249], [9.541, 9.507, 8.163], [2.073, 0.378, 10.949], [3.066, 2.214, 6.022], [2.975, 5.729, 10.45], [0.346, 6.641, 5.864], [4.953, 4.462, 19.458], [8.485, 4.305, 19.711], [8.615, 7.943, 19.395], [3.194, 0.756, 22.246], [6.701, 0.535, 20.2], [8.444, 9.848, 21.768], [4.955, 10.052, 19.644], [6.692, 7.443, 23.781], [6.562, 0.051, 13.709], [5.059, 9.681, 15.008], [10.115, 3.193, 19.583], [6.503, 9.893, 16.65], [10.193, 6.004, 22.258], [3.19, 4.63, 23.731], [8.447, 3.339, 23.354], [8.468, 5.523, 18.059], [4.945, 8.591, 23.352], [8.199, 0.17, 17.717], [1.445, 7.12, 21.965], [4.942, 1.874, 21.961], [4.944, 7.122, 21.963], [3.192, 9.88, 23.714], [1.457, 2.98, 17.726], [8.279, 9.895, 19.592], [3.244, 0.669, 20.091], [1.29, 5.628, 18.002], [6.442, 7.777, 16.549], [6.55, 1.151, 15.574], [10.192, 7.442, 23.78], [3.194, 6.003, 22.258], [4.896, 0.404, 17.816], [1.387, 4.254, 19.599], [3.498, 8.626, 19.567], [3.346, 8.113, 16.705], [6.693, 6.006, 22.255], [3.286, 1.994, 17.995], [10.198, 2.189, 23.774], [0.426, 10.192, 15.734], [8.444, 8.594, 23.352], [4.751, 3.369, 17.681], [8.449, 4.598, 21.775], [1.448, 1.874, 21.956], [1.439, 9.845, 21.767], [3.197, 3.276, 19.674], [6.696, 9.886, 23.724], [3.117, 5.763, 20.055], [4.949, 9.846, 21.768], [10.198, 4.632, 23.732], [1.667, 9.845, 19.631], [3.194, 2.186, 23.781], [6.699, 5.799, 20.117], [9.291, 7.704, 16.827], [4.939, 4.596, 21.775], [4.943, 3.339, 23.356], [10.213, 0.137, 19.799], [6.694, 4.632, 23.726], [3.038, 7.088, 18.335], [6.92, 6.965, 18.335], [10.093, 6.956, 18.41], [1.17, 8.126, 18.786], [8.442, 7.123, 21.963], [10.196, 0.754, 22.248], [6.694, 2.192, 23.777], [1.444, 8.589, 23.352], [6.694, 0.757, 22.249], [3.196, 7.44, 23.784], [10.193, 9.884, 23.723], [8.445, 1.874, 21.961], [10.213, 5.73, 20.15], [9.209, 2.938, 16.507], [1.446, 3.338, 23.354], [1.444, 4.594, 21.772], [9.567, 7.504, 12.762], [3.517, 2.584, 14.129], [0.409, 4.324, 16.299], [7.683, 6.533, 12.025], [6.837, 3.4, 19.07], [9.78, 8.519, 14.986], [6.775, 2.924, 16.682], [6.357, 8.45, 12.764], [3.194, 1.672, 15.98], [10.246, 1.145, 17.325], [5.149, 7.488, 14.81], [4.974, 6.129, 18.225], [2.677, 10.042, 15.772], [7.787, 9.506, 14.909], [6.525, 5.948, 13.872], [4.537, 4.626, 12.571], [7.212, 3.958, 12.609], [3.35, 6.46, 14.485], [1.884, 0.314, 17.916], [6.41, 8.906, 18.805]]}, "structure_after_r2SCAN": {"cell_angstrom": [10.5, 10.5, 29.0], "elements": "O O Si O O O O O O Si Si O Si Si Si O O O Si O O O Si O O O Si Si O O Si O O O Si O Si O O Si O O O O O Si O Si O Si Si O O Si Si Si O O O O O Si O O O O Si Si O O O O Hf Hf O Hf O O Hf O Hf O O Hf Hf O Hf O Hf O O O O O O Hf O O O O O Hf O Hf O O Hf Hf O O Hf O O O O O O O O O Hf O O O O Hf O O Hf Hf Hf O O Hf O Hf Hf O O O O O Hf O O Y Dy Dy O Dy Y O O Dy Dy O Dy O O O O O O O", "tags": "10000100011111010100010000011110100100011101110110011100100100010010101011121212111122212122221111112211112121212221212212112212111122222222112211111111111111111111", "positions_angstrom": [[5.229, 4.481, 10.153], [2.27, 1.735, 8.407], [4.449, 5.534, 6.209], [8.019, 7.15, 5.216], [8.524, 3.012, 6.441], [0.712, 4.472, 10.418], [5.318, 6.712, 5.468], [0.569, 9.319, 8.656], [6.514, 10.289, 7.707], [2.871, 0.758, 9.572], [0.538, 7.44, 12.104], [5.835, 8.525, 9.74], [7.824, 2.542, 11.77], [2.465, 9.903, 12.156], [6.81, 8.898, 8.524], [7.955, 1.324, 12.789], [5.598, 1.404, 5.844], [8.332, 9.037, 9.158], [6.651, 0.181, 6.108], [6.735, 7.722, 7.414], [9.37, 0.597, 7.86], [3.756, 8.966, 11.72], [8.494, 4.187, 7.554], [1.124, 5.967, 8.332], [9.398, 8.479, 6.907], [2.342, 7.92, 7.185], [1.857, 1.486, 6.819], [9.645, 4.132, 10.137], [4.19, 1.48, 10.147], [1.202, 6.129, 12.769], [5.987, 4.446, 13.433], [7.057, 4.287, 8.254], [0.661, 6.345, 15.294], [2.818, 5.676, 6.115], [5.484, 4.293, 8.598], [1.882, 4.168, 14.492], [4.62, 2.615, 6.341], [8.17, 0.663, 5.672], [8.886, 5.684, 7.137], [5.337, 8.647, 11.32], [1.269, 8.834, 12.582], [5.221, 6.827, 11.359], [1.88, 10.378, 6.587], [5.882, 10.321, 11.391], [9.246, 2.902, 11.122], [1.422, 5.83, 9.925], [4.791, 5.529, 7.804], [1.829, 5.813, 14.238], [6.722, 2.172, 10.61], [1.972, 9.331, 7.82], [1.638, 6.504, 6.865], [8.727, 5.41, 10.472], [2.732, 0.341, 13.436], [4.396, 5.463, 11.129], [9.27, 1.555, 6.537], [6.573, 7.714, 5.794], [0.747, 7.187, 10.528], [0.367, 1.914, 6.26], [4.869, 4.063, 5.609], [5.14, 1.742, 12.698], [4.868, 2.918, 7.943], [9.285, 6.987, 6.255], [3.149, 9.836, 8.812], [5.61, 3.612, 14.734], [9.59, 3.572, 8.582], [6.321, 9.27, 5.322], [5.43, 1.358, 11.15], [9.541, 9.507, 8.163], [2.001, 0.35, 10.893], [3.066, 2.214, 6.022], [2.957, 5.715, 10.462], [0.346, 6.641, 5.864], [5.26, 4.421, 19.173], [8.77, 4.23, 19.414], [8.976, 7.821, 19.168], [3.5, 0.7, 21.942], [6.986, 0.419, 19.905], [8.75, 9.792, 21.464], [5.249, 9.917, 19.366], [6.998, 7.387, 23.477], [6.619, 0.007, 13.525], [5.141, 9.665, 14.801], [10.405, 3.127, 19.382], [6.717, 9.808, 16.415], [10.499, 5.948, 21.954], [3.496, 4.574, 23.427], [8.753, 3.283, 23.05], [8.902, 5.323, 17.687], [5.251, 8.535, 23.048], [8.439, 0.054, 17.464], [1.751, 7.064, 21.661], [5.248, 1.818, 21.657], [5.25, 7.066, 21.659], [3.498, 9.824, 23.41], [1.684, 2.876, 17.534], [8.564, 9.754, 19.319], [3.544, 0.572, 19.798], [1.626, 5.531, 17.749], [6.51, 7.727, 16.258], [6.709, 1.066, 15.368], [10.498, 7.386, 23.476], [3.5, 5.947, 21.954], [5.149, 0.31, 17.583], [1.685, 4.18, 19.342], [3.76, 8.518, 19.282], [3.603, 8.033, 16.428], [6.999, 5.95, 21.951], [3.543, 1.91, 17.814], [10.504, 2.133, 23.47], [0.57, 10.032, 15.634], [8.75, 8.538, 23.048], [5.013, 3.264, 17.483], [8.755, 4.542, 21.471], [1.754, 1.818, 21.652], [1.745, 9.789, 21.463], [3.476, 3.217, 19.454], [7.002, 9.83, 23.42], [3.435, 5.711, 19.781], [5.255, 9.79, 21.464], [10.504, 4.576, 23.428], [1.964, 9.717, 19.34], [3.5, 2.13, 23.477], [7.056, 5.744, 19.762], [9.106, 7.641, 16.718], [5.245, 4.54, 21.471], [5.249, 3.283, 23.052], [10.498, 0.03, 19.472], [7.0, 4.576, 23.422], [3.337, 6.966, 18.041], [7.328, 6.91, 17.895], [10.391, 6.858, 18.075], [1.438, 8.069, 18.373], [8.748, 7.066, 21.659], [10.502, 0.698, 21.944], [7.0, 2.136, 23.473], [1.75, 8.533, 23.048], [7.0, 0.701, 21.945], [3.502, 7.384, 23.48], [10.499, 9.828, 23.419], [8.751, 1.817, 21.657], [10.52, 5.704, 19.827], [9.354, 2.752, 16.37], [1.752, 3.282, 23.05], [1.75, 4.538, 21.468], [9.514, 7.561, 12.671], [3.565, 2.593, 13.986], [0.458, 4.186, 16.219], [7.673, 6.562, 11.938], [7.127, 3.308, 18.822], [9.817, 8.464, 14.878], [6.998, 2.809, 16.474], [6.384, 8.449, 12.632], [3.396, 1.62, 15.798], [10.477, 1.014, 17.176], [5.111, 7.475, 14.624], [5.274, 6.032, 17.904], [2.852, 9.997, 15.579], [7.901, 9.443, 14.679], [6.558, 5.923, 13.764], [4.551, 4.579, 12.542], [7.236, 3.925, 12.497], [3.274, 6.455, 14.286], [2.157, 0.229, 17.668], [6.721, 8.763, 18.54]]}, "notes_on_the_results": {"known_limit": "Where our DFT code holds a lanthanide's 4f shell in the core, it uses pslibrary's PAW files with an added f projector. That projector was set by agreement with VASP, so a repeat in VASP isn't wholly independent. "}, "run_times": ["melt and quench of 2 cells with the learned potential PET-MAD, 64 runs (164 atoms): 2,912 to 4,964 s each on 4 vCPUs (AMD EPYC, Intel Xeon).", "r²SCAN relaxation in our DFT code, 128 runs (164 atoms): 131 to 1,145 s each on 16 vCPUs (AMD EPYC, Intel Xeon).", "HSE06 single point in our DFT code, 4 runs (164 atoms): 548 to 1,209 s each on 16 vCPUs (AMD EPYC, Intel Xeon)."]}